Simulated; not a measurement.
{"material": "amorphous SiO₂/largely crystalline HfO₂ with an oxide layer of 75% C and 25% Ag", "family": "dipole layers between amorphous silica and largely crystalline hafnia", "design": {"dopant": "C", "codopant": "Ag", "share": 25}, "added_cations_1e14_per_cm2": {"Ag": 1.81, "C": 5.44}, "method": "Learned potentials made this structure. NEP89 quenched the two films, and PET-MAD relaxed them, and then, with every mass set to 25 u, melted the middle of the stack at 5000 K, held it at 3200 K for 4.5 ps, cooled it to 1400 K in 9 ps and then to 100 K, and relaxed it. r²SCAN at 500 eV (PAW, Γ point, dipole correction) then relaxed it for up to 12 steps, towards 0.12 eV/Å. Atoms tagged 0 stayed where the potentials put them, and those tagged 2 moved as one body. The undoped stacks' and crystalline oxides' values were calculated beforehand in the DFT code, with the same PAW files. A threshold shift is the vacuum step of a blank, which is the same stack with a layer of HfO₂, less this stack's. In trials with C alone, no chain of bonds joined the silica to the hafnia in 12 of 16 cells. The shift of such a cell is that of two separate faces with the oxide between them, and not of a bonded gate stack. About half of the carbon was free CO₂.", "check_against_measurements": "This method missed its check: for six elements, differences between mean shifts were 0.32 V off, where 0.25 was allowed and predicting no change gives 0.44. That supports a large change's direction, and not its size. The other quantities are unchecked. No measured shift was compared for Ag. No measured shift was compared for C.", "limits": "There is no silicon channel, gate metal or fixed charge, and the layer was put at the interface by hand. The potentials have no explicit long-range electrostatics. PET-MAD's energies favour large dipoles more than r²SCAN's do, so it probably exaggerates differences between layers. The slab's free faces can set its gap. The melt's height is fixed by an assumed volume for each oxide, which the added thickness mostly repeats.", "note": "This is one small glass. Its step scatters from glass to glass by 0.6 to 1.2 V, depending on the layer, so only the mean of many is a prediction. A state's shares are as the DFT code divides it among the atoms, and another division would give other shares.", "zero_of_the_shifts": "The blank only adds HfO₂ to HfO₂, which should shift nothing, yet its vacuum step lies 0.26 ± 0.05 V from that of the stack with no layer, for an unknown cause. So the zero of these shifts is unsure by about that much, and those from the blank were mostly more negative than the measured ones.", "threshold_shift_of_all_cells_V": {"mean": -0.97, "standard_error": 0.121, "cells": 117, "mean_from_the_stack_with_no_layer": -0.696}, "r2SCAN": {"vacuum_step_hafnia_less_silica_eV": -0.514, "slab_gap_eV": 3.413, "highest_filled_state_shares": {"O": 0.53, "Si": 0.0, "Hf": 0.04, "C": 0.0, "Ag": 0.42}, "lowest_empty_state_shares": {"O": 0.43, "Si": 0.01, "Hf": 0.51, "C": 0.01, "Ag": 0.04}, "threshold_shift_V": -1.382, "largest_force_left_eV_per_angstrom": 0.184, "dopants": {"Ag": {"effective_coordination_number": 4.37, "oxygen_bond_angstrom": 2.392, "share_of_its_oxygens_on_Si": 0.0, "share_of_its_oxygens_on_Hf": 0.78}, "C": {"effective_coordination_number": 2.45, "oxygen_bond_angstrom": 1.221, "share_of_its_oxygens_on_Si": 0.07, "share_of_its_oxygens_on_Hf": 0.47}}, "Si_O_Si_bridges": 47, "oxygens_on_one_Si": 2, "O_O_bonds": 0}, "structure_from_the_learned_potentials": {"cell_angstrom": [10.5, 10.5, 30.0], "elements": "O O O O Si Si O Si Si Si Si O O Si O O O O Si O O O Si O O O Si Si O Si Si Si Si O O O O Si O O O Si O Si O O O O Si O O O O O O Si Si O Si O O O O O Si O O O O Si O O Hf O O O O O O O O O O O O O O Hf O Hf O Hf O O Hf O O O O O Hf Hf O Hf O O O O O Hf O Hf Hf Hf O Hf O Hf O Hf O O O O O O Hf Hf Hf O Hf O O O Hf Hf Hf O O O O Hf Hf O O O C O Ag O O C O C O C O C C Ag O O O O O", "tags": "111001101011111101001001001001000101011101111011100000110100111010100101112111121122211222112212121121212222222112221212121211122212112121121112111111111111111111111", "positions_angstrom": [[1.288, 3.32, 10.686], [0.08, 6.506, 13.541], [1.215, 4.225, 13.152], [1.158, 9.436, 7.332], [10.282, 9.322, 8.139], [6.793, 5.761, 12.492], [3.606, 0.239, 12.658], [3.871, 9.848, 6.646], [0.74, 3.021, 12.191], [7.702, 5.45, 6.598], [3.783, 0.228, 9.52], [4.14, 6.682, 10.868], [1.118, 5.877, 11.087], [9.289, 7.399, 13.224], [4.417, 8.358, 12.809], [9.62, 2.924, 12.265], [6.388, 6.367, 6.399], [1.037, 9.711, 12.047], [8.786, 3.986, 8.991], [4.925, 8.612, 6.476], [10.214, 4.68, 9.201], [4.45, 1.598, 8.968], [5.206, 7.167, 7.16], [8.945, 10.486, 11.801], [5.641, 7.363, 8.724], [8.546, 9.056, 5.558], [4.115, 6.82, 12.482], [4.771, 2.083, 7.455], [7.656, 3.997, 5.864], [1.148, 4.742, 9.905], [1.164, 9.407, 5.72], [3.706, 4.853, 8.055], [9.131, 0.048, 5.962], [4.902, 4.896, 9.176], [3.899, 6.18, 7.119], [8.022, 3.62, 10.31], [9.299, 10.493, 7.591], [8.083, 3.16, 11.831], [7.881, 0.86, 14.136], [5.314, 5.922, 13.133], [9.624, 7.906, 7.678], [10.106, 9.463, 11.312], [2.7, 6.41, 13.106], [7.622, 0.484, 12.6], [4.762, 9.876, 10.511], [0.422, 7.996, 5.312], [2.449, 0.594, 10.368], [6.67, 6.113, 10.903], [5.39, 6.27, 9.901], [3.931, 3.467, 7.223], [6.352, 2.299, 7.322], [4.395, 0.877, 6.412], [0.125, 0.099, 5.255], [2.744, 9.601, 5.462], [1.423, 5.325, 17.504], [2.139, 0.412, 11.955], [9.46, 7.758, 6.042], [9.529, 8.03, 11.774], [7.792, 2.586, 6.669], [8.871, 6.288, 5.822], [6.328, 10.009, 12.588], [7.171, 1.842, 11.863], [7.853, 6.706, 13.254], [8.246, 1.367, 5.679], [4.803, 9.76, 12.128], [8.867, 2.793, 7.88], [1.433, 1.666, 12.672], [2.251, 5.004, 8.754], [7.91, 5.144, 8.204], [1.28, 5.777, 12.714], [3.472, 9.816, 8.234], [10.374, 9.46, 9.732], [9.962, 9.473, 18.111], [8.938, 0.684, 18.829], [1.482, 9.488, 24.742], [1.207, 9.854, 17.374], [8.384, 6.005, 21.133], [4.957, 0.488, 15.907], [5.538, 5.996, 20.363], [6.724, 5.99, 24.745], [3.166, 9.525, 20.955], [8.782, 7.958, 18.795], [1.796, 7.738, 22.926], [9.539, 9.493, 24.693], [9.536, 5.997, 24.7], [5.68, 9.333, 20.826], [0.984, 0.409, 19.733], [5.577, 0.74, 24.314], [4.326, 4.247, 22.732], [8.168, 5.994, 23.223], [8.351, 3.959, 18.949], [4.562, 7.711, 20.68], [4.326, 0.74, 22.727], [7.052, 4.242, 22.929], [7.093, 0.578, 15.891], [7.051, 0.742, 22.929], [3.036, 6.092, 21.126], [4.282, 6.0, 24.69], [3.346, 7.641, 19.008], [2.993, 4.282, 19.322], [5.58, 4.242, 24.317], [4.758, 0.705, 20.53], [7.05, 7.742, 22.932], [1.99, 6.135, 19.312], [1.799, 0.74, 22.925], [9.578, 0.742, 22.739], [9.538, 2.492, 24.694], [6.725, 9.492, 24.745], [1.797, 4.244, 22.92], [2.914, 9.49, 23.209], [4.283, 9.493, 24.682], [2.009, 2.359, 19.493], [2.44, 9.547, 18.898], [0.334, 0.74, 24.32], [9.578, 4.244, 22.74], [5.576, 7.741, 24.318], [7.301, 2.1, 16.963], [0.334, 4.241, 24.321], [9.089, 8.65, 14.333], [0.332, 7.739, 24.324], [0.778, 8.21, 19.419], [1.48, 5.987, 24.743], [5.703, 2.761, 20.23], [1.481, 2.494, 24.736], [6.13, 9.328, 16.664], [0.347, 2.782, 20.531], [4.533, 4.33, 20.638], [2.917, 5.992, 23.212], [8.166, 9.492, 23.221], [4.284, 2.492, 24.681], [9.372, 4.272, 20.54], [6.725, 2.491, 24.741], [3.237, 2.434, 21.127], [3.402, 0.905, 19.003], [8.168, 2.491, 23.22], [9.796, 0.874, 20.689], [2.916, 2.493, 23.207], [6.123, 0.6, 19.065], [0.263, 5.773, 20.243], [9.579, 7.739, 22.739], [1.326, 3.087, 17.691], [9.583, 7.554, 20.554], [7.34, 2.199, 18.991], [4.326, 7.74, 22.729], [5.592, 4.411, 17.694], [5.146, 2.669, 14.104], [9.324, 8.77, 15.615], [8.344, 2.357, 21.03], [6.895, 8.96, 19.0], [9.012, 9.5, 21.063], [8.816, 9.829, 16.229], [2.19, 8.862, 15.213], [10.012, 8.016, 16.294], [4.954, 9.895, 16.664], [6.902, 5.707, 16.287], [6.263, 5.061, 16.999], [1.972, 9.911, 14.762], [4.682, 2.987, 13.089], [1.772, 4.155, 17.053], [3.425, 2.058, 16.124], [7.344, 4.268, 12.733], [3.974, 9.487, 17.278], [2.414, 7.799, 15.607], [4.213, 3.299, 12.079], [2.522, 4.024, 16.071]]}, "structure_after_r2SCAN": {"cell_angstrom": [10.5, 10.5, 30.0], "elements": "O O O O Si Si O Si Si Si Si O O Si O O O O Si O O O Si O O O Si Si O Si Si Si Si O O O O Si O O O Si O Si O O O O Si O O O O O O Si Si O Si O O O O O Si O O O O Si O O Hf O O O O O O O O O O O O O O Hf O Hf O Hf O O Hf O O O O O Hf Hf O Hf O O O O O Hf O Hf Hf Hf O Hf O Hf O Hf O O O O O O Hf Hf Hf O Hf O O O Hf Hf Hf O O O O Hf Hf O O O C O Ag O O C O C O C O C C Ag O O O O O", "tags": "111001101011111101001001001001000101011101111011100000110100111010100101112111121122211222112212121121212222222112221212121211122212112121121112111111111111111111111", "positions_angstrom": [[1.379, 3.28, 10.654], [0.071, 6.263, 13.489], [1.519, 4.187, 13.11], [1.158, 9.436, 7.332], [10.282, 9.322, 8.139], [6.845, 5.822, 12.489], [3.646, 0.16, 12.699], [3.871, 9.848, 6.646], [0.905, 3.015, 12.193], [7.702, 5.45, 6.598], [3.82, 0.214, 9.524], [4.147, 6.656, 10.86], [1.179, 5.836, 11.079], [9.38, 7.306, 13.272], [4.623, 8.328, 12.768], [9.789, 3.06, 12.294], [6.388, 6.367, 6.399], [1.105, 9.67, 12.061], [8.786, 3.986, 8.991], [4.925, 8.612, 6.476], [10.218, 4.661, 9.226], [4.45, 1.598, 8.968], [5.206, 7.167, 7.16], [9.016, 10.473, 11.787], [5.641, 7.363, 8.724], [8.546, 9.056, 5.558], [4.177, 6.824, 12.471], [4.771, 2.083, 7.455], [7.656, 3.997, 5.864], [1.167, 4.707, 9.904], [1.164, 9.407, 5.72], [3.706, 4.853, 8.055], [9.131, 0.048, 5.962], [4.916, 4.896, 9.163], [3.899, 6.18, 7.119], [8.085, 3.527, 10.33], [9.299, 10.493, 7.591], [8.237, 3.219, 11.897], [8.17, 0.511, 14.271], [5.35, 5.89, 13.111], [9.624, 7.906, 7.678], [10.17, 9.43, 11.332], [2.721, 6.534, 13.089], [7.773, 0.454, 12.729], [4.823, 9.895, 10.512], [0.422, 7.996, 5.312], [2.498, 0.565, 10.388], [6.695, 6.141, 10.888], [5.404, 6.266, 9.9], [3.931, 3.467, 7.223], [6.352, 2.299, 7.322], [4.395, 0.877, 6.412], [0.125, 0.099, 5.255], [2.744, 9.601, 5.462], [2.529, 4.44, 17.703], [2.204, 0.364, 11.971], [9.46, 7.758, 6.042], [9.646, 8.004, 11.858], [7.792, 2.586, 6.669], [8.871, 6.288, 5.822], [6.401, 10.111, 12.58], [7.38, 1.912, 12.193], [7.853, 6.831, 13.254], [8.246, 1.367, 5.679], [4.901, 9.774, 12.133], [8.867, 2.793, 7.88], [1.49, 1.616, 12.672], [2.251, 5.004, 8.754], [7.91, 5.144, 8.204], [1.38, 5.733, 12.696], [3.472, 9.816, 8.234], [10.395, 9.421, 9.738], [10.912, 8.765, 18.251], [10.007, -0.054, 19.093], [2.593, 8.697, 25.004], [2.197, 9.239, 17.6], [9.499, 5.238, 21.381], [5.673, -0.148, 16.292], [6.618, 5.224, 20.674], [7.836, 5.199, 25.006], [4.222, 8.719, 21.203], [9.824, 7.227, 18.986], [2.908, 6.946, 23.187], [10.651, 8.702, 24.954], [10.648, 5.206, 24.961], [6.733, 8.532, 21.022], [2.071, -0.349, 20.056], [6.688, -0.051, 24.575], [5.438, 3.456, 22.994], [9.28, 5.202, 23.484], [9.455, 3.178, 19.215], [5.601, 6.921, 20.934], [5.438, -0.051, 22.989], [8.164, 3.451, 23.191], [7.781, 0.097, 16.136], [8.163, -0.05, 23.19], [4.112, 5.254, 21.372], [5.394, 5.209, 24.952], [4.342, 6.828, 19.277], [4.112, 3.45, 19.556], [6.692, 3.45, 24.578], [5.831, -0.092, 20.766], [8.162, 6.951, 23.193], [3.102, 5.237, 19.517], [2.911, -0.051, 23.186], [10.69, -0.05, 23.0], [10.65, 1.7, 24.955], [7.837, 8.701, 25.006], [2.909, 3.453, 23.181], [4.026, 8.698, 23.47], [5.395, 8.702, 24.944], [3.085, 1.552, 19.806], [3.433, 8.749, 19.172], [1.446, -0.052, 24.581], [10.689, 3.453, 23.001], [6.688, 6.95, 24.579], [8.195, 1.523, 17.262], [1.446, 3.449, 24.582], [9.421, 8.386, 14.536], [1.443, 6.948, 24.585], [1.761, 7.526, 19.59], [2.592, 5.195, 25.005], [6.798, 1.961, 20.538], [2.593, 1.702, 24.998], [7.024, 8.704, 16.781], [1.434, 2.005, 20.838], [5.628, 3.544, 20.91], [4.029, 5.2, 23.473], [9.278, 8.701, 23.483], [5.395, 1.701, 24.943], [10.477, 3.506, 20.801], [7.837, 1.7, 25.002], [4.345, 1.646, 21.393], [4.454, 0.09, 19.27], [9.28, 1.7, 23.481], [10.868, 0.096, 20.958], [4.027, 1.702, 23.468], [7.174, -0.162, 19.268], [1.341, 5.019, 20.404], [10.691, 6.947, 23.0], [2.31, 2.232, 18.033], [10.64, 6.813, 20.76], [8.406, 1.443, 19.284], [5.438, 6.949, 22.991], [6.649, 3.802, 18.133], [5.375, 2.313, 14.506], [9.949, 8.445, 15.737], [9.43, 1.581, 21.299], [7.885, 8.161, 19.112], [10.046, 8.72, 21.324], [9.621, 9.495, 16.443], [2.854, 8.008, 15.407], [10.713, 7.626, 16.25], [5.813, 9.184, 16.893], [8.13, 5.108, 16.91], [7.415, 4.451, 17.538], [2.525, 8.992, 14.87], [4.874, 2.723, 13.543], [2.632, 3.235, 17.214], [3.282, 0.566, 16.377], [7.52, 4.391, 12.724], [4.907, 8.613, 17.504], [3.204, 7.013, 15.878], [4.393, 3.117, 12.561], [3.012, 2.971, 16.072]]}, "run_times": ["melt and quench of 2 cells with the learned potential PET-MAD, 64 runs (165 atoms): 2,186 to 5,695 s each on 4 vCPUs (AMD EPYC, Intel Xeon).", "r²SCAN relaxation, 126 runs (165 atoms): 220 to 1,682 s each on 16 vCPUs (AMD EPYC, Intel Xeon).", "HSE06 single point, 4 runs (165 atoms): 579 to 944 s each on 16 vCPUs (AMD EPYC, Intel Xeon)."]}